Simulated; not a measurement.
{"title": "F• breaking the Si–Si back bond of (*Si)₂(*SiF)SiF, on Si(100)-(2×1), with one F on each dimer atom (doped with P)", "sort": "a radical's attack on a back bond", "process": "chemical etching, by neutral molecules or atoms in a vacuum, with no ions, light or solvent", "equation": "(*Si)₂(*SiF)SiF + F(g) → (*Si)(*SiF)SiF₂ + *Si", "notation": "A star marks an atom that is bound to the rest of the solid, a dot a dangling bond, and (g) one molecule or atom in the gas.", "surface": "Si(100)-(2×1), with one F on each dimer atom. P took the place of one Si atom below the surface, two bonds from the reacting atom. The cell is neutral.", "molecules": ["F, fluorine atom"], "series": [{"series": "A radical breaks one of a surface atom's bonds (the etchant: F; the surface: Si(100)-(2×1), with one F on each dimer atom; the site: 1; the atom's end groups: F; the atom's bonds to the solid: 3; the atom that the radical attacks: the reacting one; the dopant: P; the kind of bond: one to the solid)", "what_changes": "the bond", "here": "to *Si (a back bond)"}, {"series": "A radical breaks one of a surface atom's bonds (the etchant: F; the surface: Si(100)-(2×1), with one F on each dimer atom; the site: 1; the bond: to *Si (a back bond); the atom's end groups: F; the atom's bonds to the solid: 3; the atom that the radical attacks: the reacting one)", "what_changes": "the dopant", "here": "P"}, {"series": "A radical breaks one of a surface atom's bonds (the etchant: X; the surface: Si(100)-(2×1), with one X on each dimer atom; the site: 1; the bond: to *Si (a back bond); the atom's end groups: X; the atom's bonds to the solid: 3; the atom that the radical attacks: the reacting one; the dopant: P)", "what_changes": "the halogen X", "here": "F"}], "method": {"slab": "The slab was cut from the bulk crystal, with 7 atomic layers and an H-capped back. The lowest 2 layers and their H are held. For this record DFT relaxed all but the 32 held atoms of the slab's 80 (Si₅₅PH₁₆F₈), in a periodic cell of 10.87 by 10.87 Å at 90° (1.18 nm²) that is 25 Å high.", "dft": "Plane-wave PAW DFT, with a cutoff of 570 eV (around which the plane waves fade out), a 2×2 mesh of k-points shifted from Γ by 0.5 and 0.5 of a step, Gaussian smearing of 0.01 eV and a dipole correction. Each gas is one molecule in a box, at the same cutoff. Structures were converged on r²SCAN+rVV10's own forces, to 0.03 eV/Å unless a doubt says otherwise, by our optimiser, in which a learned potential only chooses the next point. Each energy is then a single point with a search for lower electronic states, magnetic ones included. The values in HSE06-D3(BJ), rev-vdW-DF2 and RPBE are such single points on r²SCAN+rVV10's structures, and not those methods' own minima or saddles. RPBE has no dispersion term, so can put a state that dispersion binds, as it does a large adsorbed molecule, far too high. The values on a finer k-mesh are single points on the same structures.", "search": "Paths were searched with the potential PET-MAD (PET-MAD-S 1.6, learned from r²SCAN without spin), with D3(BJ) added. From 2 choices of reacting atoms it relaxed 98 poses with the bonds half made, tried to climb from 8 of them to saddles, and drove the bonds from 26 other starts, and found 26 paths, repeats included. 3 of the lowest paths were then tried in DFT. The record gives one that runs downhill from the gas if there is one, and otherwise the lowest, preferring those without side reactions. Each saddle has a negative curvature in DFT, and was followed down on both sides. A lower path, or another reaction altogether, may exist. Any barrier between the gas and the path's start wasn't searched for in DFT. Beside those counts, a second search from 24 new starts, with another learned potential, offered DFT no further path. Paths that begin after some other reaction were refused. That was so for 1 of the first search's tries, so another reaction may come first. The lowest product was also sought by a second search, from new starts. Products with no other broken bond were also sought from every side of the bond. In a further try DFT led the etchant to the bond along 5 open lines, which PET-MAD had helped to choose. On a line, one of the etchant's atoms was held near points 0.2 Å apart while the rest relaxed roughly, and was then let go. Saddles were sought freely from the humps of any line that ended as asked. Of 5 starts, 2 gave the step's new bonds with no other change, and 3 took the etchant to another atom or bond. DFT then repeated 3 refused starts, from this try or the earlier searches, with the same step at any atom that is equivalent by symmetry now counting. That gave no whole path that could be used.", "warnings": "The optimiser's points go through the program's interface for dynamics, which can warn of a trajectory's energy whenever the search jumps to an unrelated structure. A real change of electronic state at a given structure shows against its single point, and is then listed as a doubt."}, "known_errors": ["For five abstractions of H from silanes and germane by H or Br atoms in the gas, whose measured activation energies are 0.03 to 0.22 eV, r²SCAN+rVV10 and HSE06-D3(BJ) gave no barrier, and CCSD(T) on r²SCAN+rVV10's paths was 67% too low, so all missed our mark. The highest step of one atom's removal didn't predict the measured activation energies of eight whole etches of Si and SiO₂, and missed our mark. Three of those, all by halogens or their atoms, had a stage for which no path to a stable product was found, and the other five were off by 0.8 eV on average (about 80%).", "In a random 44 steps with a whole barrier, a harder search from another seed moved that by a mean 0.04 eV (3%), and lowered no highest saddle by over 0.05 eV, but in two it found only a barrier 0.3 or 0.5 eV (5 or 48%) higher. Of eight with a partial or stray path, it lowered one by 1.05 eV (75% of those barriers' mean). Of 11 with no barrier, it gave a saddle in one. ", "Energies are electronic ones, extrapolated to no smearing, with no zero-point, thermal or entropy terms and no spin–orbit coupling. They hold for this slab and coverage, and the slab's size wasn't varied for this case.", "One dopant atom in so small a slab is very heavy doping (about 2% of its Si atoms), with no depletion layer. Where its carrier leaves the band for the reacting site, the k-mesh is coarse: in the DFT code a finer one lowered two such barriers on B-doped Si by 0.09 eV (6%)."], "doubts": ["Semilocal DFT spreads an unpaired electron too widely, which usually lowers a radical's barriers, and can remove them.", "Some of these results are doubtful; see the notes after them."], "reacting_bonds": {"mechanism_searched": "The radical binds to the reacting Si atom, and the bond parts. An attack on the bond's other atom is another step.", "site_and_mechanism": "directly", "bonds_to_form": ["Si49–F81"], "bonds_to_break": ["Si49–Si41"]}, "outcome": "No stable product was found. The atoms had to be dragged into the product's bonding, and fell out of it when they were let go. Any saddle among the states only leads to an intermediate on the way. The etchant first binds elsewhere (Si46–F81), so the path starts from there.", "values": [{"quantity": "barrier", "definition": "The step has no stable product, and so no barrier.", "eV": null}], "notes": ["No rate is given, since the barrier or the vibrations that were calculated don't support one.", "HSE06-D3(BJ)'s values are less sure, since the program warned of the path's start (dispersion reference change)."], "states": {"about": "All of these are r²SCAN+rVV10's, unless a key names another method. An atom's number is its place in the cell, and a bonded neighbour is any atom within about 1.3 times the sum of the covalent radii, which at a saddle can be a mere contact. Energies count from the surface before the step, with any arriving gas far away. An imaginary wavenumber is from DFT's curvature along a direction that the optimiser's model gave, so its size is a lower limit. Bader's charges are left out where their basins were doubtful, and on a slab with covalent bonds between like atoms, where their signs can mislead. Löwdin's are on another scale, and are too positive by the electrons that their orbitals miss, as their mean shows. Atoms' moments are Hirshfeld's. A slab's gap and edges are those of the whole thin slab at its k-points, surface states and underside included, so they aren't the material's own. Those points omit Γ, so they can overstate even the slab's gap, and serve only to compare states. The dipole is the whole cell's, and is positive where its positive end is on top.", "in_order": [{"state": "the surface before the step", "is": "a minimum", "lengths_Å": {"Si49–Si41": 2.35}, "bonded_neighbours_Å": {"Si41": "P37 2.31, Si50 2.35, Si49 2.35, Si34 2.38", "Si49": "F73 1.60, Si48 2.33, Si41 2.35, Si52 2.39"}, "loewdin_charges_e": {"Si41": 0.03, "Si49": 0.68, "mean of all atoms": 0.05}, "gap_eV": {"r²SCAN+rVV10": 0.0, "HSE06-D3(BJ)": 0.0}, "dipole_e_Å": -1.08}, {"state": "the arriving gas", "is": "an atom of F", "bonded_neighbours_Å": {"F81": "none"}, "loewdin_charges_e": {"F81": 0.0, "mean of all atoms": 0.0}, "moments_muB": {"molecule": 1.0, "F81": 1.0}}, {"state": "the path's start", "is": "a minimum", "energy_eV": -4.39, "lengths_Å": {"Si49–F81": 3.57, "Si49–Si41": 2.37}, "bonded_neighbours_Å": {"Si41": "P37 2.31, Si49 2.37, Si50 2.37, Si34 2.37", "Si49": "F73 1.60, Si48 2.35, Si41 2.37, Si52 2.41", "F81": "Si46 1.68"}, "loewdin_charges_e": {"Si41": 0.06, "Si49": 0.7, "F81": -0.51, "mean of all atoms": 0.05}, "gap_eV": {"r²SCAN+rVV10": 1.19, "HSE06-D3(BJ)": 1.59}, "dipole_e_Å": -1.19, "other_bonds_since_the_reactants": "Si46–F81 formed"}, {"state": "saddle 1", "is": "a saddle", "energy_eV": -4.11, "lengths_Å": {"Si49–F81": 3.26, "Si49–Si41": 2.36}, "angles_deg": {"Si41–Si49–F81": 41}, "imaginary_wavenumber_per_cm": 268, "bonded_neighbours_Å": {"Si41": "F81 2.15, Si34 2.35, Si50 2.36, Si49 2.36, P37 2.54", "Si49": "F73 1.60, Si48 2.35, Si41 2.36, Si52 2.42", "F81": "Si46 1.96, Si41 2.15"}, "loewdin_charges_e": {"Si41": 0.23, "Si49": 0.7, "F81": -0.51, "mean of all atoms": 0.05}, "gap_eV": {"r²SCAN+rVV10": 1.34, "HSE06-D3(BJ)": 1.77}, "dipole_e_Å": -1.16, "other_bonds_since_the_reactants": "Si46–F81 formed"}, {"state": "intermediate 1", "is": "a minimum", "energy_eV": -4.95, "lengths_Å": {"Si49–F81": 3.08, "Si49–Si41": 2.37}, "bonded_neighbours_Å": {"Si41": "F81 1.64, Si50 2.37, Si49 2.37, Si34 2.39", "Si49": "F73 1.60, Si48 2.35, Si41 2.37, Si52 2.41", "F81": "Si41 1.64"}, "loewdin_charges_e": {"Si41": 0.56, "Si49": 0.65, "F81": -0.48, "mean of all atoms": 0.05}, "gap_eV": {"r²SCAN+rVV10": 1.37, "HSE06-D3(BJ)": 1.84}, "dipole_e_Å": -1.16, "other_bonds_since_the_reactants": "Si41–F81 formed, and P37–Si41 parted"}, {"state": "saddle 2", "is": "a saddle", "energy_eV": -4.09, "lengths_Å": {"Si49–F81": 1.97, "Si49–Si41": 2.31}, "angles_deg": {"Si41–Si49–F81": 55}, "imaginary_wavenumber_per_cm": 235, "bonded_neighbours_Å": {"Si41": "F81 2.00, Si49 2.31, Si50 2.36, Si34 2.37, P37 2.44", "Si49": "F73 1.60, F81 1.97, Si41 2.31, Si48 2.35, Si52 2.44", "F81": "Si49 1.97, Si41 2.00"}, "loewdin_charges_e": {"Si41": 0.23, "Si49": 0.86, "F81": -0.51, "mean of all atoms": 0.05}, "gap_eV": {"r²SCAN+rVV10": 1.16, "HSE06-D3(BJ)": 1.62}, "dipole_e_Å": -1.22}, {"state": "intermediate 2", "is": "a minimum", "energy_eV": -4.52, "lengths_Å": {"Si49–F81": 1.67, "Si49–Si41": 2.37}}, {"state": "the path's end", "is": "no minimum, but the point to which the atoms were dragged", "energy_eV": -4.44, "lengths_Å": {"Si49–F81": 1.59, "Si49–Si41": 3.01}}]}, "structures": {"about": "Positions in Å of the reacting groups and the atoms that hold them, with the vacuum along +z. The minima and saddles are r²SCAN+rVV10's. The slab is periodic in its plane, so two bonded atoms may be printed a cell apart.", "the path's start": "Si34 2.71 8.17 12.42; P37 5.45 5.42 12.18; Si41 4.16 6.71 13.60; Si46 1.58 9.29 14.22; Si48 1.40 4.03 13.72; Si49 3.23 4.94 14.87; Si50 5.93 7.64 14.87; Si52 4.93 3.22 14.86; F73 2.93 5.41 16.36; F81 2.47 8.40 15.33", "saddle 1": "Si34 2.71 8.16 12.31; P37 5.37 5.50 12.27; Si41 3.96 6.91 13.85; Si46 1.54 9.33 13.99; Si48 1.40 4.01 13.72; Si49 3.19 4.95 14.92; Si50 5.92 7.69 14.92; Si52 4.91 3.25 14.87; F73 2.83 5.28 16.44; F81 2.70 8.17 15.06", "saddle 2": "Si34 2.72 8.14 12.43; P37 5.42 5.50 12.22; Si41 4.00 6.70 13.80; Si46 1.30 9.55 13.72; Si48 1.41 4.02 13.78; Si49 3.15 4.96 15.06; Si50 5.88 7.63 14.89; Si52 4.87 3.23 14.92; F73 2.95 4.88 16.65; F81 2.59 6.84 15.22"}, "notes_on_the_results": {"doubts": ["By intermediate 1, P37–Si41 parted too. The equation doesn't show that, and the energies include it.", "One of the potential's lowest adsorbed complexes reacted as DFT relaxed it, by this step or another, so there may be a way with no barrier."]}, "run_times": ["r²SCAN+rVV10 relaxation, with the learned potential PET-MAD choosing the steps, 5 runs (80 to 81 atoms): 119 to 654 s each on 16 vCPUs (AMD EPYC, Intel Xeon).", "r²SCAN+rVV10 single point, with a search for lower electronic states, 12 runs (80 to 81 atoms): 72 to 336 s each on 16 vCPUs (AMD EPYC, Intel Xeon).", "search for the step's paths with the learned potential PET-MAD and D3(BJ) (81 atoms): 1,072 s on 16 vCPUs (Intel Xeon).", "starts for a second search with the learned potential PET-MAD and D3(BJ) (81 atoms): 71 s on 8 vCPUs (AMD EPYC).", "searches for saddles and their ends with a learned potential, and not DFT (81 atoms): 41 s on one shared H100.", "r²SCAN+rVV10 relaxation of a molecule in the DFT code, with the learned potential PET-MAD choosing the steps (1 atoms): 19 s on 8 vCPUs (AMD EPYC).", "r²SCAN+rVV10 single point of a molecule in the DFT code, with a search for lower electronic states, 2 runs (1 atoms): 22 to 42 s each on 8 vCPUs (AMD EPYC).", "r²SCAN+rVV10 search for saddles and their ends in the DFT code, with the learned potential PET-MAD choosing the steps, 2 runs (81 atoms): 1,946 to 2,438 s each on 16 vCPUs (AMD EPYC, Intel Xeon).", "search for the lowest product with the learned potential PET-MAD and D3(BJ) (81 atoms): 104 s on 16 vCPUs (Intel Xeon).", "first guesses at the step's saddles with the learned potential PET-MAD and D3(BJ) (81 atoms): 191 s on 16 vCPUs (AMD EPYC).", "relaxations with a learned potential, and not DFT (81 atoms): 8 s on one shared H100.", "rev-vdW-DF2 single point of a molecule in the DFT code, with a search for lower electronic states (1 atoms): 17 s on 8 vCPUs (AMD EPYC).", "RPBE single point of a molecule in the DFT code, with a search for lower electronic states (1 atoms): 8 s on 8 vCPUs (AMD EPYC).", "HSE06-D3(BJ) single point of a molecule in the DFT code, with a search for lower electronic states (1 atoms): 10 s on 8 vCPUs (AMD EPYC).", "rev-vdW-DF2 single point, with a search for lower electronic states (80 atoms): 88 s on 16 vCPUs (AMD EPYC).", "RPBE single point, with a search for lower electronic states (80 atoms): 44 s on 16 vCPUs (AMD EPYC).", "HSE06-D3(BJ) single point, with a search for lower electronic states (80 atoms): 275 s on 16 vCPUs (AMD EPYC).", "rev-vdW-DF2 single points on 4 structures in the DFT code, with a search for lower electronic states (81 atoms): 168 s on 16 vCPUs (AMD EPYC).", "RPBE single points on 4 structures in the DFT code, with a search for lower electronic states (81 atoms): 399 s on 16 vCPUs (AMD EPYC).", "HSE06-D3(BJ) single points on 4 structures in the DFT code, with a search for lower electronic states (81 atoms): 1,015 s on 16 vCPUs (AMD EPYC).", "r²SCAN+rVV10 single points on 4 structures in the DFT code, with a search for lower electronic states (81 atoms): 1,394 s on 16 vCPUs (AMD EPYC).", "r²SCAN+rVV10 force constants by finite differences in the DFT code (1 atoms): 24 s on 8 vCPUs (AMD EPYC).", "r²SCAN+rVV10 force constants by finite differences in the DFT code, 5 runs (80 to 81 atoms): 381 to 766 s each on 16 vCPUs (AMD EPYC).", "search for open lines to the bond with the learned potential PET-MAD and D3(BJ) (81 atoms): 533 s on 16 vCPUs (Intel Xeon).", "r²SCAN+rVV10 search for a direct attack in the DFT code, with the learned potential PET-MAD choosing the steps, 8 runs (81 atoms): 1,074 to 7,635 s each on 16 vCPUs (AMD EPYC, Intel Xeon).", "search for an intact product with the learned potential PET-MAD and D3(BJ) (81 atoms): 235 s on 16 vCPUs (AMD EPYC)."]}